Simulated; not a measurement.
{"formula": "Ru4Ga3Sn", "space_group": "P4/mmm", "property": "Mössbauer parameters", "of": {"nucleus": "99Ru"}, "method": {"name": "r²SCAN", "program": "dft", "known_error": "In our tests its isomer shifts missed 11 measured ones by 0.06 mm/s on average, of a range of 1.9."}, "notes": ["The parameters are for atoms at rest. Velocities are for the γ ray of 89.4 keV. The coupling is eQVzz, for the excited level's tabulated quadrupole moment Q of +231 mb (Stone, IAEA, INDC(NDS)-0833, 2021).", "The isomer shift is against Ru metal, from the density at the nucleus by a straight line that is fitted to the measured shifts of 11 sites. Four of those are complex ions, which we calculated in salts of our own choice. We haven't compared this nucleus's calculated couplings with measured ones.", "Spin–orbit coupling is left out, which can move the gradients at and beside Sn. In our tests it moved some heavy elements' by next to nothing, and Bi's in Bi₂Se₃ by over half."], "values": {"sites": {"Ru": {"isomer_shift_mm_per_s": -0.65, "quadrupole_coupling_mm_per_s": -0.03, "Vzz_1e21_V_per_m2": -0.41, "asymmetry": 0.01, "Vzz_axis": "at right angles to c"}}}, "structure": {"cell": {"a": 4.317, "c": 6.107}, "sites": [["Ru", "4i", 0, 0.5, 0.2423], ["Ga", "1a", 0, 0, 0], ["Ga", "1b", 0, 0, 0.5], ["Ga", "1c", 0.5, 0.5, 0], ["Sn", "1d", 0.5, 0.5, 0.5]], "relaxed_in": "r²SCAN", "starting_structure": "a calculated one from the Alexandria database"}, "ground_state": {"method": "r²SCAN", "program": "dft", "energy_above_hull_meV_per_atom": 25, "magnetic_order": "none"}, "notes_on_the_results": {"notes": ["By Löwdin's projections, Ru's d orbitals hold 7.58 electrons, and dxy + dx²−y² − (dxz + dyz)/2 − dz² is −0.02, with z along the axis of Vzz. These counts move charge from anions to cations, so they compare only between sites with like neighbours, and to about 0.03 electron. A positive imbalance makes Vzz more positive, but uneven p orbitals, which aren't counted, often outweigh it."]}, "run_times": {"this_property": ["r²SCAN single point with electric field gradients (8 atoms, 3,528 k-points): 16 s on 16 vCPUs (AMD EPYC).", "r²SCAN single point with electric field gradients (8 atoms, 1,694 k-points): 25 s on 4 vCPUs (AMD EPYC).", "r²SCAN single point (8 atoms, 768 k-points): 24 s on 4 vCPUs (AMD EPYC).", "Together these used 7.5 vCPU-minutes."]}}